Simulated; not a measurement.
{"compound": "Zr(C15H28N3)2(NMe2)2", "formula": "C34H68N8Zr", "g_per_mol": 680.2, "ligands_with_charges_guessed_from_their_bond_lengths": {"C15H28N3": "CN(C)C(=NC1CCCCC1)[N-]C1CCCCC1, bound by 2 N", "NMe2": "C[N-]C, bound by 1 N"}, "crystal": "The start is a measured structure (at 120 K, Panda et al., 2010, doi:10.1021/om901027v; COD 4067591). As it's used here, it's in P2_1/c and is made of molecules, with 4 C34H68N8Zr in a primitive cell.", "method": "Plane-wave PAW DFT in VASP 6.6.1, at 520 eV, without spin–orbit coupling. rev-vdW-DF2 relaxed the crystal, with its cell and in its starting symmetry unless a mode at Γ proved clearly unstable, and the free molecule. r²SCAN-D4, r²SCAN+rVV10 and, in all but the dearest crystals, PBE0-D4 are single points on those structures. The compound is taken to stay this crystal and to evaporate whole: melting, other crystal forms, the loss of a ligand and decomposition weren't calculated, so a value doesn't show that it can be sublimed. Each molecule is in a cube that keeps it over 9 Å from its images, with a dipole correction. The crystal's k-mesh is 2×2×1 for its energies, in a primitive cell of 10.4×10.4×34.5 Å, and repeats over at least 10.5 Å for its relaxation. This crystal has no PBE0-D4, as it would probably have taken over 10 hours on the one machine of 32 CPUs that a run has. No larger or smaller molecule was tried in the vapour. Its vibrations weren't calculated, so it has no vapour pressure, and the crystal's stability is untested.", "known_errors": ["In a check against measurements, rev-vdW-DF2 met our marks for enthalpies and temperatures, but missed our mark for changes between like compounds. They're mostly halides, carbonyls, cyclopentadienyls and β-diketonates, with no amide or alkoxide. Some vibrations, single points and gases' shapes were redone after its first scores.", "On 69 measured crystals the enthalpy's mean error was 13% in rev-vdW-DF2, 13% in r²SCAN-D4, 19% in r²SCAN+rVV10 and 11% in PBE0-D4, with biases of +8%, +3%, +17% and +3%. Part of that is the measurements', as two of one compound differ by 13% on average, in the 39 that have several. In rev-vdW-DF2 the change between 92 like pairs was off by 14 kJ/mol (81% of its mean size), with the right sign in 40 of the 53 changes of 10 kJ/mol or more.", "On 29, the kelvins at which a measured pressure is reached were off by 8%, 12%, 8% and 12%, in that order of methods, and the pressures by a mean 1.0, 1.6, 1.0 and 1.7 powers of ten. For the 16 metal-organics, hypothetical packings included, log10 of the calculated pressure over the measured one averaged +1.2, +1.9, +0.1 and +2.4, and 9 M(acac)3's entropies of sublimation were 12 to 20% too high, which r²SCAN+rVV10's high enthalpies offset.", "Hypothetical packings were off by 24% in 25 enthalpies and 15% in 6 temperatures, in rev-vdW-DF2. The worst temperature, ZrBr4's, was off by -44%.", "A second DFT program, our DFT code, repeated 44 early crystals' static energies on the same structures. It differed by a mean 1.5% in r²SCAN+rVV10, but was always lower in rev-vdW-DF2: by 4 to 7% for compounds with carbon, and by up to 18% for halides.", "In small crystals, 680 eV (six tested) or finer grids (five) moved the static energies by 0.6% at most. Another 3 Å on the least vacuum and the mesh's least repeat (eleven) moved them by up to 0.3%, or 2% in SbI3. A larger cell for the vibrations moved six crystals' entropies by up to 1.6%, and their lowest optical modes by up to 7%, but in 39 whose first cell had forces of over 0.04 eV/Å it moved the entropy by up to 6%, and in 17 of those a low mode by 10 to 58%. ", "For a random 30 early molecules of over 35 atoms, a longer search of the gas's shapes, from another seed, gained at most 0.6 kJ/mol (0.3% of the static energy). "], "spin": {"net_unpaired_electrons": "0", "about": "No other spin of the crystal's own molecule was calculated."}, "sublimation": [{"change": "Zr(C15H28N3)2(NMe2)2, crystal → Zr(C15H28N3)2(NMe2)2, gas", "static_energy_kJ_per_mol": {"rev-vdW-DF2": 192.2, "r²SCAN-D4": 164.3, "r²SCAN+rVV10": 199.4, "range": "35.1 kJ/mol, 19% of their mean size"}, "enthalpy_at_298_K_kJ_per_mol_guessed_as_2RT_less": {"rev-vdW-DF2": 187.3, "r²SCAN-D4": 159.3, "r²SCAN+rVV10": 194.4, "range": "35.1 kJ/mol, 19% of their mean size"}}], "parts_of_the_first_static_energy_kJ_per_mol": {"parting_the_rigid_molecules_in_rev-vdW-DF2": 201.2, "their_relaxing_in_the_gas_in_rev-vdW-DF2": -9.0, "the_D4_term_of_r²SCAN-D4": 119.8}, "in_rev-vdW-DF2": {"mean_bonds_Å": {"measured": {"Zr–N": 2.225}, "relaxed_crystal": {"Zr–N": 2.241}, "gas": {"Zr–N": 2.241}}, "crystal": {"density_g_per_cm3": 1.239, "short_contacts_between_molecules_Å": {"H···H": 2.13, "C···H": 2.71, "C···C": 3.58}, "space_group": "P2_1/c", "hall_symbol": "-P 2ybc", "cell_Å_and_degrees": [10.393, 34.454, 10.447, 90.0, 102.875, 90.0], "fractional_sites": "Zr 0.4391 0.6141 0.8117; N 0.2612 0.5726 0.4434; N 0.5451 0.7268 0.7504; N 0.3694 0.6175 0.9868; N 0.5577 0.5663 0.8919; N 0.2607 0.5919 0.6649; N 0.4520 0.5962 0.5978; N 0.3750 0.6793 0.7600; N 0.5877 0.6612 0.8216; C 0.1310 0.5864 0.3797; C 0.3095 0.5392 0.3840; C 0.6517 0.7315 0.6822; C 0.4752 0.7621 0.7676; C 0.3460 0.5853 0.0677; C 0.3438 0.6537 0.0487; C 0.5820 0.5323 0.8178; C 0.6309 0.5620 0.0267; C 0.0364 0.5094 0.8375; C 0.7929 0.6182 0.4374; C 0.0197 0.7107 0.4746; C 0.9474 0.6526 0.1205; C 0.1101 0.4949 0.7355; C 0.9752 0.5492 0.7980; C 0.7404 0.5767 0.4349; C 0.6788 0.6473 0.4082; C 0.0166 0.7069 0.6201; C 0.1520 0.7268 0.4566; C 0.9559 0.6510 0.9761; C 0.8410 0.6813 0.1402; C 0.2164 0.5239 0.7187; C 0.0778 0.5788 0.7746; C 0.6481 0.5720 0.5291; C 0.5857 0.6422 0.5017; C 0.1337 0.6830 0.6949; C 0.2684 0.7030 0.5340; C 0.8220 0.6416 0.8857; C 0.7076 0.6709 0.0517; C 0.1568 0.5641 0.6770; C 0.5320 0.6006 0.5003; C 0.2645 0.7009 0.6801; C 0.7159 0.6702 0.9065; C 0.3248 0.5865 0.5663; C 0.5009 0.6902 0.7759; H 0.0534 0.5642 0.3748; H 0.1311 0.5953 0.2780; H 0.1056 0.6118 0.4328; H 0.4064 0.5304 0.4426; H 0.3189 0.5451 0.2827; H 0.2408 0.5143 0.3805; H 0.6975 0.7033 0.6717; H 0.7278 0.7516 0.7354; H 0.6134 0.7435 0.5823; H 0.4087 0.7726 0.6760; H 0.4177 0.7579 0.8429; H 0.5485 0.7852 0.8021; H 0.4110 0.5868 0.1681; H 0.3637 0.5573 0.0239; H 0.2427 0.5852 0.0818; H 0.2411 0.6551 0.0635; H 0.4103 0.6567 0.1477; H 0.3590 0.6788 0.9886; H 0.6888 0.5288 0.8191; H 0.5278 0.5343 0.7148; H 0.5503 0.5053 0.8604; H 0.6062 0.5344 0.0711; H 0.6100 0.5861 0.0883; H 0.7395 0.5613 0.0335; H 0.1066 0.5114 0.9340; H 0.9594 0.4884 0.8496; H 0.8561 0.6243 0.5357; H 0.8561 0.6215 0.3660; H 0.9376 0.7292 0.4226; H 0.0043 0.6816 0.4286; H 0.0443 0.6605 0.1831; H 0.9226 0.6233 0.1518; H 0.0390 0.4914 0.6397; H 0.1535 0.4660 0.7627; H 0.9251 0.5603 0.8734; H 0.8976 0.5459 0.7069; H 0.8230 0.5559 0.4604; H 0.6865 0.5694 0.3339; H 0.7177 0.6774 0.4155; H 0.6233 0.6434 0.3053; H 0.9227 0.6936 0.6304; H 0.0195 0.7363 0.6642; H 0.1623 0.7574 0.4908; H 0.1539 0.7274 0.3513; H 0.0306 0.6297 0.9621; H 0.9902 0.6796 0.9480; H 0.8698 0.7109 0.1160; H 0.8340 0.6820 0.2439; H 0.2702 0.5133 0.6454; H 0.2904 0.5271 0.8125; H 0.0289 0.6064 0.7383; H 0.1480 0.5857 0.8677; H 0.7030 0.5770 0.6314; H 0.6106 0.5419 0.5255; H 0.5022 0.6627 0.4776; H 0.6383 0.6485 0.6036; H 0.1329 0.6811 0.8002; H 0.1284 0.6530 0.6571; H 0.2653 0.6731 0.4946; H 0.3631 0.7158 0.5237; H 0.8292 0.6423 0.7817; H 0.7901 0.6119 0.9046; H 0.6755 0.6420 0.0786; H 0.6301 0.6916 0.0638; H 0.0861 0.5603 0.5811; H 0.4717 0.5949 0.4004; H 0.2637 0.7312 0.7154; H 0.7482 0.6997 0.8848"}, "gas": {"Zr(C15H28N3)2(NMe2)2": {"search": "The learned potential OrbMol-v2 relaxed 40 shaken starts, with any groups turned, and no other isomer tried. DFT relaxed the shape that it has in the crystal's start, and the potential's lowest. They ended within 0.3 kJ/mol.", "ligand_atoms_at_bonding_distance": "Zr has 6 N", "dipole_D": 3.71, "structure_Å": "Zr -0.059 -0.693 -0.506; N -1.046 3.247 -1.318; N 0.825 -0.989 3.524; N -1.190 -2.453 -0.799; N 1.143 -1.228 -2.156; N -1.503 0.894 -1.182; N 0.572 1.591 -0.639; N -0.752 -0.605 1.732; N 1.380 -1.058 1.191; C -2.346 3.733 -0.903; C -0.241 4.174 -2.087; C 2.021 -0.365 4.056; C -0.041 -1.616 4.500; C -1.531 -3.063 -2.073; C -1.794 -3.236 0.270; C 1.719 -0.251 -3.068; C 1.577 -2.556 -2.548; C -4.048 -0.496 -4.368; C 4.234 3.241 0.971; C -3.869 2.125 2.955; C 4.473 -3.899 0.272; C -2.924 0.480 -4.723; C -4.701 -0.108 -3.039; C 3.869 3.534 -0.487; C 2.981 3.234 1.850; C -4.235 0.684 2.584; C -2.536 2.173 3.707; C 4.871 -2.436 0.493; C 3.384 -4.323 1.261; C -1.884 0.546 -3.601; C -3.676 -0.029 -1.903; C 2.814 2.551 -1.004; C 1.937 2.248 1.320; C -3.114 0.012 1.788; C -1.421 1.495 2.903; C 3.659 -1.504 0.401; C 2.163 -3.404 1.163; C -2.515 0.911 -2.245; C 1.546 2.553 -0.133; C -1.781 0.044 2.542; C 2.543 -1.926 1.363; C -0.646 1.938 -1.054; C 0.477 -0.881 2.180; H -2.981 4.022 -1.763; H -2.226 4.626 -0.260; H -2.862 2.957 -0.324; H 0.663 3.674 -2.452; H 0.057 5.064 -1.501; H -0.817 4.526 -2.966; H 2.565 0.147 3.254; H 2.693 -1.101 4.536; H 1.746 0.390 4.819; H -0.544 -0.886 5.167; H -0.803 -2.220 3.992; H 0.562 -2.290 5.135; H -1.174 -4.115 -2.133; H -1.091 -2.506 -2.911; H -2.633 -3.100 -2.226; H -2.901 -3.290 0.164; H -1.423 -4.284 0.254; H -1.564 -2.801 1.252; H 2.832 -0.274 -3.049; H 1.398 0.767 -2.808; H 1.413 -0.456 -4.117; H 1.280 -2.791 -3.594; H 1.144 -3.324 -1.892; H 2.685 -2.654 -2.509; H -3.630 -1.517 -4.284; H -4.802 -0.526 -5.173; H 4.724 2.250 1.029; H 4.966 3.979 1.342; H -4.669 2.585 3.559; H -3.784 2.727 2.030; H 5.355 -4.555 0.366; H 4.093 -4.021 -0.760; H -3.357 1.487 -4.884; H -2.441 0.191 -5.672; H -5.497 -0.824 -2.775; H -5.194 0.877 -3.157; H 4.767 3.495 -1.126; H 3.475 4.566 -0.560; H 3.243 2.982 2.893; H 2.549 4.253 1.875; H -5.174 0.663 2.005; H -4.427 0.111 3.512; H -2.650 1.656 4.679; H -2.258 3.215 3.938; H 5.638 -2.130 -0.239; H 5.336 -2.338 1.493; H 3.793 -4.282 2.290; H 3.087 -5.371 1.085; H -1.096 1.283 -3.839; H -1.376 -0.431 -3.501; H -4.164 0.317 -0.976; H -3.264 -1.029 -1.684; H 3.223 1.524 -1.003; H 2.557 2.780 -2.053; H 1.035 2.261 1.951; H 2.331 1.217 1.350; H -3.375 -1.032 1.546; H -2.965 0.531 0.825; H -1.246 2.049 1.960; H -0.472 1.513 3.468; H 3.952 -0.463 0.623; H 3.249 -1.502 -0.624; H 1.688 -3.513 0.171; H 1.398 -3.682 1.910; H -2.941 1.926 -2.360; H 1.115 3.575 -0.140; H -1.941 -0.497 3.496; H 2.947 -1.842 2.391"}}}, "run_times": ["r²SCAN single point on a molecule, to choose its spin, in VASP (111 atoms): 120 s on 32 vCPUs (AMD EPYC).", "rev-vdW-DF2 relaxation of a crystal and its cell in VASP (444 atoms): 9,195 s on 32 vCPUs (Intel Xeon).", "single points on a crystal, up to r²SCAN+rVV10, in VASP (444 atoms): 4,117 s on 32 vCPUs (AMD EPYC).", "rev-vdW-DF2 single point on a molecule in its crystal's shape, in VASP (111 atoms): 192 s on 32 vCPUs (AMD EPYC).", "a search of a molecule's shapes, with the learned potential OrbMol-v2 (111 atoms): 1,007 s on 8 vCPUs (AMD EPYC).", "rev-vdW-DF2 relaxation of a molecule in VASP, 2 runs (111 atoms): 1,827 to 2,316 s each on 32 vCPUs (AMD EPYC).", "single points on a molecule, up to r²SCAN+rVV10, in VASP (111 atoms): 724 s on 32 vCPUs (Intel Xeon).", "single points on a molecule, up to PBE0, in VASP (111 atoms): 2,569 s on 32 vCPUs (AMD EPYC)."]}